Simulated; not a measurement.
{"series": "Guests put into the same voids of amorphous TiSi, in which only the guest changes", "guest": "Ge", "host": "amorphous TiSi", "what": "One extra Ge atom, put in turn into each cell's roomiest void and the roomiest that lies 4.5 Å or more from that, and the lowest way that was found out of the place in which it comes to rest. That can be the site of a host atom, which it has pushed away. These are single hops, often uphill or with neighbours moving too, and not a path across the film.", "method": "Plane-wave PAW DFT in our DFT code, in neutral cells at the host's own lattice, with a Gaussian smearing of 0.1 eV and no vibrational terms. r²SCAN relaxed the atoms to about 0.025 eV/Å, and ran climbing-image elastic bands to 0.06, at the one k-point (¼, ¼, ¼) and without the program's default test that a top has only one unstable direction. Its energies are single points with a search for lower electronic states, on a shifted 2×2×2 mesh, with a smooth cutoff centred on 510 eV, and are extrapolated to no smearing. PBEsol and RPBE have the same structures, scaled to the host's volume in that functional, with no relaxation or search of their own, so a very low barrier can come out negative. They start from r²SCAN's state, or for a foreign guest from V to Ni afresh, with a moment on it.", "search": "The learned potential PET-MAD-S 1.6 let the guest fall, up to six times, to any lower state that it found within 2 Å or behind a barrier under 0.3 eV. It then pulled it in up to 16 directions until it rested in a well 2 Å or more away, and relaxed up to six of those paths. r²SCAN ran up to four of the lowest. From r²SCAN's start, another learned potential then made bands to up to 32 points around the guest, and r²SCAN ran up to three of the lowest. Where r²SCAN met a lower start, both searches proposed again from there, for up to six rounds in all. r²SCAN's lowest band from the last start that moves the guest 1.8 Å or more is given, with any that ends in a well preferred.", "definitions": "The solution energy is the cell's with the guest, less the host's and that of an atom of the guest's element. Where the host relaxed to a lower state once the guest was taken out, that state is the reference (host_settled_by_eV). The barrier is the path's top over its start, and the top over the element is the sum of those two. Any settling of the glass along the path counts in its top and end. An element's reference is its crystal, relaxed in each functional: diamond-type Ge. A rate is (kT/h) exp(−barrier/kT), with that prefactor assumed, for a guest that is already at the start. It ignores the hop back, and so is no rate of diffusion. Neighbours lie within 0.45 Å of the sum of the two covalent radii. Charges and volumes are Bader's, and are null where the program warned of unstable basins at or beside the guest, and for Be, whose charges proved erratic. Moments are Hirshfeld's, and in a host that is otherwise no magnet a small one on the cell alone may be an artefact. atoms_near lists those within 3.6 Å of the guest, by their x, y and z from it in Å. band is at the one k-point, and gives each image's distance of the guest from its start in Å, and its energy in eV. Of the other bands, an unfinished one was usually stopped as too high, so its top is no saddle, and one to no well ends under 0.05 eV below its top. band's_warnings are the program's own codes. estimated_change_at_a_relaxed_volume_eV comes from the pressures and the bulk modulus, and isn't included in any value.", "lab_check": "This missed its check. It rests on three loose measurements of Cu's activation energy, with a mark of 25% on average. The last probably includes the energy of solution, and our mean top over the element is 58% under it. We found no value that we could use for amorphous Ta–N, Ta–Si–N, Ti–Si–N, W–N or a carbide. In 32 scored cases in metallic glasses the same barrier was on average 53% off, and too low in all. So these single hops' barriers and rates shouldn't be taken for those of long-range diffusion. No solution energy was checked.", "known_errors": "Sites differ, so in nitrides and carbides a case's mean solution energy has a standard error of about 0.24 eV (34% of its typical size), and its mean barrier one of 0.23 eV (18%). In other hosts those are 0.16 eV (26%) and 0.18 eV (16%). A missed path leaves a barrier too high, and a missed site leaves a solution energy too high and usually its barrier too low. A settling of the glass that no run exposed counts as binding, and leaves a solution energy too low. The later rounds of the search lowered the first round's top by over 0.1 eV in 161 of 791 voids. In 5% of hops the motion across the top is chiefly the host's, so the barrier of the guest's own step may differ. In 15 cases, a search twice as hard from another seed moved 90 solution energies by a mean of 0.24 eV (31% of their mean size): 22 down and 14 up by over 0.1 eV, and at worst by 2.0. It moved 88 barriers by a mean of 0.29 eV (22% of their mean size): 22 down and 24 up by over 0.1 eV, and at worst by 2.5. It moved those 15 cases' mean barriers by a mean of 0.16 eV (12% of their mean size). Going from the one k-point to the mesh moved 1309 barriers of voids and vacancies by a mean of 0.05 eV (5% of their mean size), and a 3×3×3 mesh then moved 16 voids' barriers by a mean of 0.02 eV (1% of their mean size). VASP's r²SCAN, on the same structures, differed from 23 barriers by a mean of 0.005 eV (0.5% of their mean size). The test of a top's order left 13 voids' barriers unchanged, 12 of them in metallic glasses. Three more, in trial cells of nitrides, gave no comparison, as the repeat found a lower start. No larger cell was tried.", "the_host": {"cells": "3 periodic cells with no surface, chosen from four or five for a low energy and no strong Bragg peak, though so small a cell can be partly ordered or demixed. Learned potentials quenched them from the melt (NEP89, under 1 GPa, at about 2, 10 and 30 K/ps). The learned PET-MAD-S 1.6 annealed each briefly and kept whichever of 450 or more local disturbances, swaps of unlike atoms among them, lowered it, and r²SCAN relaxed it to about zero stress. Such a glass can still settle further, and a deposited film can be more porous, less pure or crystalline.", "atoms_in_a_cell": {"Si": 54, "Ti": 54}, "in_r²SCAN_without_spin": {"density_g_cm3": 4.21, "one_cell's_rough_bulk_modulus_GPa": 140, "states_at_the_Fermi_level_per_eV_and_atom": 0.58, "mean_Bader_charges_e": {"Si": -1.16, "Ti": 1.16}}}, "over_the_voids": {"solution_energy_eV": {"count": 6, "mean": {"r²SCAN": 0.51, "PBEsol": 0.37, "RPBE": 0.53}, "r²SCAN's_range": [0.2], "r²SCAN's_standard_error": 0.15, "methods'_agreement_beyond_0.05_eV": {"on_each_member's_sign": {"agree": 6, "disagree": 0}, "on_each_pair's_order": {"agree": 9, "disagree": 1, "too_close_to_tell": 5}}}, "barrier_eV": {"count": 6, "mean": {"r²SCAN": 1.24, "RPBE": 1.11}, "r²SCAN's_range": [0.43, 1.88], "r²SCAN's_standard_error": 0.27, "methods'_agreement_beyond_0.05_eV": {"on_each_member's_sign": {"agree": 6, "disagree": 0}, "on_each_pair's_order": {"agree": 13, "disagree": 0, "too_close_to_tell": 2}}}, "top_over_the_element_eV": {"count": 6, "mean": {"r²SCAN": 1.74, "PBEsol": 1.58, "RPBE": 1.63}, "r²SCAN's_range": [0.9, 2.27], "r²SCAN's_standard_error": 0.22, "methods'_agreement_beyond_0.05_eV": {"on_each_member's_sign": {"agree": 6, "disagree": 0}, "on_each_pair's_order": {"agree": 14, "disagree": 0, "too_close_to_tell": 1}}}}, "voids": [{"cell": 1, "barrier_eV": {"PBEsol": 0.45, "RPBE": 0.43}, "end_over_start_eV": {"PBEsol": 0.15}, "log10_of_the_hop's_rate_per_s": {"100 °C": {"r²SCAN": 6.2, "PBEsol": 6.8, "RPBE": 7.1, "spread": 0.9}, "400 °C": {"r²SCAN": 9.4, "PBEsol": 9.8, "RPBE": 9.9, "spread": 0.5}}, "in_r²SCAN": {"start's_distance_from_the_void_Å": 0.6, "at_the_start": {"neighbours": {"Si": {"count": 4, "shortest_Å": 2.31, "mean_Å": 2.49}, "Ti": {"count": 4, "shortest_Å": 2.55, "mean_Å": 2.7}}, "charge_e": -0.84, "volume_Å³": 17.9, "moment_μB": 0.0}, "host_atoms_displaced_over_1_Å_at_the_start": {"Si": 1, "Ti": 1}, "rise_in_the_cell's_pressure_on_insertion_GPa": 1.78, "estimated_change_at_a_relaxed_volume_eV": {"solution_energy": -0.11, "barrier": -0.01}, "at_the_top": {"neighbours": {"Si": {"count": 3, "shortest_Å": 2.35, "mean_Å": 2.49}, "Ti": {"count": 3, "shortest_Å": 2.45, "mean_Å": 2.58}}, "charge_e": -0.55, "volume_Å³": 17.2, "moment_μB": 0.0}, "moving_most_across_the_top": "the guest", "at_the_end": {"neighbours": {"Si": {"count": 3, "shortest_Å": 2.39, "mean_Å": 2.49}, "Ti": {"count": 5, "shortest_Å": 2.45, "mean_Å": 2.67}}, "charge_e": -0.91, "volume_Å³": 18.4, "moment_μB": 0.0}, "jump_Å": 2.36, "neighbours_left_behind": 5, "other_atoms_that_moved_over_1_Å": [], "band": [[0.0, 0.0], [0.1, 0.05], [0.1, 0.13], [0.7, 0.46], [0.9, 0.5], [1.2, 0.47], [1.6, 0.35], [1.9, 0.26], [2.2, 0.17], [2.4, 0.16]], "other_bands'_tops_eV": ["0.50", "0.55", "0.59", "0.59", "0.95 (unfinished)"], "moved_with_spin": false, "rise_in_the_cell's_pressure_from_start_to_top_GPa": 0.08}}, {"cell": 1, "solution_energy_eV": {"r²SCAN": 0.2, "PBEsol": 0.12, "RPBE": 0.28}, "barrier_eV": {"r²SCAN": 1.17, "PBEsol": 1.12, "RPBE": 1.02}, "top_over_the_element_eV": {"r²SCAN": 1.37, "PBEsol": 1.24, "RPBE": 1.3}, "end_over_start_eV": {"r²SCAN": 1.01, "PBEsol": 1.11, "RPBE": 0.85}, "log10_of_the_hop's_rate_per_s": {"100 °C": {"r²SCAN": -2.9, "PBEsol": -2.3, "RPBE": -0.9, "spread": 2.0}, "400 °C": {"r²SCAN": 4.4, "PBEsol": 4.7, "RPBE": 5.5, "spread": 1.1}}, "in_r²SCAN": {"start's_distance_from_the_void_Å": 5.5, "at_the_start": {"neighbours": {"Si": {"count": 3, "shortest_Å": 2.53, "mean_Å": 2.57}, "Ti": {"count": 6, "shortest_Å": 2.55, "mean_Å": 2.63}}, "charge_e": -1.09, "volume_Å³": 18.9, "moment_μB": 0.0}, "host_atoms_displaced_over_1_Å_at_the_start": {"Si": 1, "Ti": 3}, "rise_in_the_cell's_pressure_on_insertion_GPa": 1.69, "estimated_change_at_a_relaxed_volume_eV": {"solution_energy": -0.1, "barrier": -0.02}, "at_the_top": {"neighbours": {"Si": {"count": 3, "shortest_Å": 2.39, "mean_Å": 2.43}, "Ti": {"count": 5, "shortest_Å": 2.5, "mean_Å": 2.78}}, "charge_e": -0.66, "volume_Å³": 17.8, "moment_μB": 0.0}, "moving_most_across_the_top": "the guest", "at_the_end": {"neighbours": {"Si": {"count": 2, "shortest_Å": 2.3, "mean_Å": 2.5}, "Ti": {"count": 6, "shortest_Å": 2.51, "mean_Å": 2.84}}, "charge_e": -0.77, "volume_Å³": 19.8, "moment_μB": 0.0}, "jump_Å": 2.36, "neighbours_left_behind": 5, "other_atoms_that_moved_over_1_Å": ["Ti 1.4"], "band": [[0.0, 0.0], [0.1, 0.16], [0.1, 0.34], [0.1, 0.32], [0.4, 0.55], [0.8, 0.98], [1.4, 1.24], [1.7, 1.1], [2.1, 1.08], [2.4, 1.04]], "other_bands'_tops_eV": ["1.33", "0.95 (to no well)", "1.56 (unfinished)", "1.56 (unfinished)", "2.06 (unfinished)"], "moved_with_spin": false, "rise_in_the_cell's_pressure_from_start_to_top_GPa": 0.19}}, {"cell": 2, "took_the_site_of_a_host_atom": "Si", "solution_energy_eV": {"r²SCAN": 0.39, "PBEsol": 0.38}, "barrier_eV": {"r²SCAN": 1.88, "PBEsol": 1.72, "RPBE": 1.7}, "top_over_the_element_eV": {"r²SCAN": 2.27, "PBEsol": 2.1, "RPBE": 2.19}, "end_over_start_eV": {"r²SCAN": 0.46, "PBEsol": 0.26, "RPBE": 0.38}, "log10_of_the_hop's_rate_per_s": {"100 °C": {"r²SCAN": -12.5, "PBEsol": -10.4, "RPBE": -10.0, "spread": 2.5}, "400 °C": {"r²SCAN": -0.9, "PBEsol": 0.2, "RPBE": 0.4, "spread": 1.3}}, "in_r²SCAN": {"start's_distance_from_the_void_Å": 2.3, "at_the_start": {"neighbours": {"Si": {"count": 2, "shortest_Å": 2.52, "mean_Å": 2.53}, "Ti": {"count": 6, "shortest_Å": 2.49, "mean_Å": 2.68}}, "charge_e": -1.09, "volume_Å³": 20.0, "moment_μB": 0.0}, "host_atoms_displaced_over_1_Å_at_the_start": {"Si": 2}, "rise_in_the_cell's_pressure_on_insertion_GPa": 1.64, "estimated_change_at_a_relaxed_volume_eV": {"solution_energy": -0.1, "barrier": -0.01}, "at_the_top": {"neighbours": {"Si": {"count": 2, "shortest_Å": 2.53, "mean_Å": 2.55}, "Ti": {"count": 6, "shortest_Å": 2.5, "mean_Å": 2.66}}, "charge_e": -1.03, "volume_Å³": 18.9, "moment_μB": 0.0, "atoms_near": "Ti 0.50 -0.29 -2.43; Si -0.64 -2.33 0.76; Si -0.13 -0.75 2.45; Ti 2.40 -0.06 1.00; Ti -2.41 -0.25 0.99; Ti 0.07 1.82 1.89; Ti -1.27 2.28 -0.41; Si -2.10 -0.10 -1.92; Ti 1.40 -2.54 -0.63; Si 1.88 2.37 0.16; Si 2.89 0.93 -1.36; Ti -1.62 -2.73 -1.46"}, "moving_most_across_the_top": "Ti, 2.6 Å from the guest", "at_the_end": {"neighbours": {"Si": {"count": 2, "shortest_Å": 2.49, "mean_Å": 2.58}, "Ti": {"count": 8, "shortest_Å": 2.55, "mean_Å": 2.81}}, "charge_e": -1.13, "volume_Å³": 20.2, "moment_μB": 0.0}, "jump_Å": 2.53, "neighbours_left_behind": 4, "other_atoms_that_moved_over_1_Å": ["Ti 2.1", "Si 2.0", "Si 1.5", "Ti 1.2", "Si 1.1"], "band": [[0.0, 0.0], [0.4, 0.28], [0.9, 1.16], [1.4, 1.72], [1.8, 1.88], [1.9, 1.79], [1.9, 1.53], [1.9, 0.77], [2.0, 0.71], [2.3, 0.57], [2.5, 0.49]], "other_bands'_tops_eV": ["2.57 (unfinished)", "3.27 (unfinished)", "3.64 (unfinished)", "3.68 (unfinished)"], "moved_with_spin": false, "rise_in_the_cell's_pressure_from_start_to_top_GPa": 0.11}}, {"cell": 2, "took_the_site_of_a_host_atom": "Si", "solution_energy_eV": {"r²SCAN": 0.4, "PBEsol": 0.25, "RPBE": 0.47}, "barrier_eV": {"r²SCAN": 1.59, "PBEsol": 1.61, "RPBE": 1.44}, "top_over_the_element_eV": {"r²SCAN": 1.99, "PBEsol": 1.86, "RPBE": 1.91}, "end_over_start_eV": {"r²SCAN": 0.35, "PBEsol": 0.32, "RPBE": 0.29}, "log10_of_the_hop's_rate_per_s": {"100 °C": {"r²SCAN": -8.6, "PBEsol": -8.8, "RPBE": -6.6, "spread": 2.2}, "400 °C": {"r²SCAN": 1.3, "PBEsol": 1.1, "RPBE": 2.3, "spread": 1.2}}, "in_r²SCAN": {"start's_distance_from_the_void_Å": 1.9, "at_the_start": {"neighbours": {"Si": {"count": 1, "shortest_Å": 2.33, "mean_Å": 2.33}, "Ti": {"count": 7, "shortest_Å": 2.55, "mean_Å": 2.73}}, "charge_e": -1.34, "volume_Å³": 21.3, "moment_μB": 0.0}, "host_atoms_displaced_over_1_Å_at_the_start": {"Si": 3}, "rise_in_the_cell's_pressure_on_insertion_GPa": 1.2, "estimated_change_at_a_relaxed_volume_eV": {"solution_energy": -0.05, "barrier": -0.07}, "at_the_top": {"neighbours": {"Si": {"count": 2, "shortest_Å": 2.25, "mean_Å": 2.36}, "Ti": {"count": 6, "shortest_Å": 2.45, "mean_Å": 2.85}}, "charge_e": -1.14, "volume_Å³": 21.6, "moment_μB": 0.0}, "moving_most_across_the_top": "the guest", "at_the_end": {"neighbours": {"Si": {"count": 4, "shortest_Å": 2.33, "mean_Å": 2.52}, "Ti": {"count": 7, "shortest_Å": 2.61, "mean_Å": 2.9}}, "charge_e": -0.94, "volume_Å³": 19.1, "moment_μB": 0.0}, "jump_Å": 2.29, "neighbours_left_behind": 4, "other_atoms_that_moved_over_1_Å": ["Si 2.4"], "band": [[0.0, 0.0], [0.2, 0.35], [0.5, 1.32], [0.8, 1.56], [1.0, 1.59], [1.6, 1.69], [2.1, 1.62], [2.2, 1.21], [2.2, 0.82], [2.2, 0.52], [2.3, 0.33]], "other_bands'_tops_eV": ["1.97 (unfinished)", "1.97 (unfinished)", "3.43 (unfinished)"], "moved_with_spin": false, "rise_in_the_cell's_pressure_from_start_to_top_GPa": 0.62}}, {"cell": 3, "took_the_site_of_a_host_atom": "Si", "solution_energy_eV": {"r²SCAN": 0.47, "PBEsol": 0.28, "RPBE": 0.46}, "barrier_eV": {"r²SCAN": 0.43, "PBEsol": 0.44, "RPBE": 0.36}, "top_over_the_element_eV": {"r²SCAN": 0.9, "PBEsol": 0.72, "RPBE": 0.82}, "end_over_start_eV": {"r²SCAN": 0.0, "PBEsol": -0.04, "RPBE": -0.02}, "log10_of_the_hop's_rate_per_s": {"100 °C": {"r²SCAN": 7.1, "PBEsol": 7.0, "RPBE": 8.1, "spread": 1.1}, "400 °C": {"r²SCAN": 9.9, "PBEsol": 9.9, "RPBE": 10.5, "spread": 0.6}}, "in_r²SCAN": {"start's_distance_from_the_void_Å": 2.0, "at_the_start": {"neighbours": {"Si": {"count": 2, "shortest_Å": 2.42, "mean_Å": 2.48}, "Ti": {"count": 6, "shortest_Å": 2.62, "mean_Å": 2.73}}, "charge_e": -1.07, "volume_Å³": 20.4, "moment_μB": 0.0}, "host_atoms_displaced_over_1_Å_at_the_start": {"Si": 2}, "rise_in_the_cell's_pressure_on_insertion_GPa": 1.34, "estimated_change_at_a_relaxed_volume_eV": {"solution_energy": -0.06, "barrier": -0.05}, "at_the_top": {"neighbours": {"Si": {"count": 3, "shortest_Å": 2.42, "mean_Å": 2.5}, "Ti": {"count": 5, "shortest_Å": 2.55, "mean_Å": 2.69}}, "charge_e": -0.83, "volume_Å³": 18.7, "moment_μB": 0.0, "cell's_moment_μB": 0.5}, "moving_most_across_the_top": "Si, 2.4 Å from the guest", "at_the_end": {"neighbours": {"Si": {"count": 4, "shortest_Å": 2.42, "mean_Å": 2.55}, "Ti": {"count": 7, "shortest_Å": 2.54, "mean_Å": 2.81}}, "charge_e": -0.9, "volume_Å³": 17.9, "moment_μB": 0.0}, "jump_Å": 2.19, "neighbours_left_behind": 2, "other_atoms_that_moved_over_1_Å": ["Si 2.0", "Si 1.4", "Si 1.3"], "band": [[0.0, 0.0], [0.0, 0.23], [0.5, 0.3], [1.0, 0.32], [1.3, 0.45], [1.9, 0.21], [2.2, 0.04]], "other_bands'_tops_eV": ["0.45", "1.38 (unfinished)", "1.60 (unfinished)", "2.15 (unfinished)", "2.34 (unfinished)"], "proposed_paths_that_gave_no_band": 1, "moved_with_spin": false, "rise_in_the_cell's_pressure_from_start_to_top_GPa": 0.45}}, {"cell": 3, "took_the_site_of_a_host_atom": "Si", "solution_energy_eV": {"r²SCAN": 0.37, "PBEsol": 0.15, "RPBE": 0.36}, "barrier_eV": {"r²SCAN": 1.87, "PBEsol": 1.95, "RPBE": 1.68}, "top_over_the_element_eV": {"r²SCAN": 2.24, "PBEsol": 2.09, "RPBE": 2.04}, "end_over_start_eV": {"r²SCAN": 1.14, "PBEsol": 1.25, "RPBE": 1.07}, "log10_of_the_hop's_rate_per_s": {"100 °C": {"r²SCAN": -12.4, "PBEsol": -13.4, "RPBE": -9.8, "spread": 3.6}, "400 °C": {"r²SCAN": -0.8, "PBEsol": -1.4, "RPBE": 0.5, "spread": 1.9}}, "in_r²SCAN": {"start's_distance_from_the_void_Å": 1.2, "at_the_start": {"neighbours": {"Si": {"count": 1, "shortest_Å": 2.56, "mean_Å": 2.56}, "Ti": {"count": 8, "shortest_Å": 2.48, "mean_Å": 2.73}}, "charge_e": -1.29, "volume_Å³": 21.0, "moment_μB": 0.0}, "host_atoms_displaced_over_1_Å_at_the_start": {"Si": 2}, "rise_in_the_cell's_pressure_on_insertion_GPa": 1.38, "estimated_change_at_a_relaxed_volume_eV": {"solution_energy": -0.07, "barrier": -0.07}, "at_the_top": {"neighbours": {"Si": {"count": 1, "shortest_Å": 2.44, "mean_Å": 2.44}, "Ti": {"count": 6, "shortest_Å": 2.48, "mean_Å": 2.75}}, "charge_e": -0.86, "volume_Å³": 20.4, "moment_μB": 0.0, "atoms_near": "Si -1.98 -1.16 -0.82; Ti -0.79 2.08 1.10; Ti 0.29 -2.38 -0.79; Ti 1.36 -0.31 2.22; Ti 2.13 1.59 -0.31; Si 2.64 -0.86 0.04; Si -2.27 1.22 -1.22; Si 1.80 -0.95 -2.15; Ti -0.60 -0.54 -2.87; Ti -0.40 2.81 -1.59; Si 1.16 1.29 -2.92; Ti -1.81 -2.53 1.45"}, "moving_most_across_the_top": "the guest", "at_the_end": {"neighbours": {"Si": {"count": 4, "shortest_Å": 2.49, "mean_Å": 2.59}, "Ti": {"count": 6, "shortest_Å": 2.49, "mean_Å": 2.67}}, "charge_e": -0.94, "volume_Å³": 18.0, "moment_μB": 0.0}, "jump_Å": 2.47, "neighbours_left_behind": 4, "other_atoms_that_moved_over_1_Å": ["Ti 2.5", "Si 2.0", "Si 1.4", "Ti 1.0"], "band": [[0.0, 0.0], [0.1, 0.09], [0.1, 0.2], [0.3, 0.44], [0.4, 0.52], [0.5, 0.85], [1.0, 1.63], [1.6, 1.86], [2.0, 1.75], [2.3, 1.3], [2.5, 1.08]], "other_bands'_tops_eV": ["2.29 (unfinished)", "2.29 (unfinished)", "2.81 (unfinished)", "2.84 (unfinished)", "2.84 (unfinished)"], "moved_with_spin": false, "rise_in_the_cell's_pressure_from_start_to_top_GPa": 0.57}}], "run_times": ["a search for paths on the learned potential PET-MAD-S 1.6 (109 atoms): 3,907 s on 16 vCPUs (Intel Xeon).", "r²SCAN relaxations and elastic bands in our DFT code, for a guest in a void, 12 runs (109 atoms): 27 to 140 s each on one H100.", "searches for saddles and their ends with a learned potential, and not DFT, 6 runs (109 atoms): 38 to 121 s each on one shared H100.", "searches for lower electronic states, and single points in r²SCAN, PBEsol and RPBE, in our DFT code, 7 runs (108 to 109 atoms): 35 to 107 s each on one H100.", "r²SCAN relaxation of an element's crystal in our DFT code (2 atoms): 7 s on 8 vCPUs (AMD EPYC).", "PBEsol relaxation of an element's crystal in our DFT code (2 atoms): 6 s on 8 vCPUs (AMD EPYC).", "RPBE relaxation of an element's crystal in our DFT code (2 atoms): 7 s on 8 vCPUs (AMD EPYC).", "searches for lower electronic states, and single points in r²SCAN, PBEsol and RPBE, in our DFT code, 2 runs (108 atoms): 31 to 33 s each on one H200."]}